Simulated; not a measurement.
{"formula": "C7H8Br2", "space_group": "P-1", "property": "electric field gradients and quadrupole couplings", "method": {"name": "r²SCAN+rVV10", "program": "dft", "known_error": "In our tests on 74 crystals, 83 quadrupole couplings of various elements lay typically 10% from the measured ones, and within 25% four times in five, though small ones can be far off."}, "notes": ["The gradients are for atoms at rest. Vzz is the tensor's principal value of largest size. A coupling is the size of eQVzz/h, for the isotope's tabulated quadrupole moment Q (Stone, IAEA, INDC(NDS)-0833, 2021). A site's number counts its element's sites in the structure's order.", "Our tests had no ²H. Where water or a CH₃, NH₃ or NH₄ group turns, a measured coupling is an average, and can be far smaller."], "caution": "The crystal's structure or ground state is in some doubt; see the notes after the results.", "values": {"sites": {"C1": {"Vzz_1e21_V_per_m2": 2.78, "asymmetry": 0.08}, "C2": {"Vzz_1e21_V_per_m2": 3.27, "asymmetry": 0.04}, "C3": {"Vzz_1e21_V_per_m2": 3.6, "asymmetry": 0.01}, "C4": {"Vzz_1e21_V_per_m2": 3.0, "asymmetry": 0.2}, "C5": {"Vzz_1e21_V_per_m2": 3.16, "asymmetry": 0.04}, "C6": {"Vzz_1e21_V_per_m2": 3.21, "asymmetry": 0.06}, "C7": {"Vzz_1e21_V_per_m2": 3.58, "asymmetry": 0.06}, "C8": {"Vzz_1e21_V_per_m2": 3.29, "asymmetry": 0.25}, "C9": {"Vzz_1e21_V_per_m2": 3.54, "asymmetry": 0.06}, "C10": {"Vzz_1e21_V_per_m2": 3.42, "asymmetry": 0.21}, "C11": {"Vzz_1e21_V_per_m2": 3.28, "asymmetry": 0.05}, "C12": {"Vzz_1e21_V_per_m2": 0.7, "asymmetry": 0.24}, "C13": {"Vzz_1e21_V_per_m2": 2.79, "asymmetry": 0.09}, "C14": {"Vzz_1e21_V_per_m2": 0.76, "asymmetry": 0.41}, "H1": {"Vzz_1e21_V_per_m2": 2.82, "asymmetry": 0.07, "isotope": "2H", "quadrupole_coupling_size_MHz": 0.195, "highest_NQR_line_MHz": 0.149}, "H2": {"Vzz_1e21_V_per_m2": 2.86, "asymmetry": 0.05, "isotope": "2H", "quadrupole_coupling_size_MHz": 0.197, "highest_NQR_line_MHz": 0.151}, "H3": {"Vzz_1e21_V_per_m2": 2.88, "asymmetry": 0.05, "isotope": "2H", "quadrupole_coupling_size_MHz": 0.199, "highest_NQR_line_MHz": 0.152}, "H4": {"Vzz_1e21_V_per_m2": 2.85, "asymmetry": 0.06, "isotope": "2H", "quadrupole_coupling_size_MHz": 0.197, "highest_NQR_line_MHz": 0.151}, "H5": {"Vzz_1e21_V_per_m2": 2.85, "asymmetry": 0.04, "isotope": "2H", "quadrupole_coupling_size_MHz": 0.197, "highest_NQR_line_MHz": 0.149}, "H6": {"Vzz_1e21_V_per_m2": 2.76, "asymmetry": 0.02, "isotope": "2H", "quadrupole_coupling_size_MHz": 0.191, "highest_NQR_line_MHz": 0.144}, "H7": {"Vzz_1e21_V_per_m2": 2.86, "asymmetry": 0.06, "isotope": "2H", "quadrupole_coupling_size_MHz": 0.197, "highest_NQR_line_MHz": 0.151}, "H8": {"Vzz_1e21_V_per_m2": 2.84, "asymmetry": 0.04, "isotope": "2H", "quadrupole_coupling_size_MHz": 0.196, "highest_NQR_line_MHz": 0.149}, "H9": {"Vzz_1e21_V_per_m2": 2.85, "asymmetry": 0.05, "isotope": "2H", "quadrupole_coupling_size_MHz": 0.197, "highest_NQR_line_MHz": 0.15}, "H10": {"Vzz_1e21_V_per_m2": 2.86, "asymmetry": 0.05, "isotope": "2H", "quadrupole_coupling_size_MHz": 0.198, "highest_NQR_line_MHz": 0.151}, "H11": {"Vzz_1e21_V_per_m2": 2.78, "asymmetry": 0.04, "isotope": "2H", "quadrupole_coupling_size_MHz": 0.192, "highest_NQR_line_MHz": 0.146}, "H12": {"Vzz_1e21_V_per_m2": 2.81, "asymmetry": 0.06, "isotope": "2H", "quadrupole_coupling_size_MHz": 0.194, "highest_NQR_line_MHz": 0.148}, "H13": {"Vzz_1e21_V_per_m2": 2.76, "asymmetry": 0.03, "isotope": "2H", "quadrupole_coupling_size_MHz": 0.191, "highest_NQR_line_MHz": 0.144}, "H14": {"Vzz_1e21_V_per_m2": 2.87, "asymmetry": 0.06, "isotope": "2H", "quadrupole_coupling_size_MHz": 0.198, "highest_NQR_line_MHz": 0.152}, "H15": {"Vzz_1e21_V_per_m2": 2.82, "asymmetry": 0.03, "isotope": "2H", "quadrupole_coupling_size_MHz": 0.195, "highest_NQR_line_MHz": 0.147}, "H16": {"Vzz_1e21_V_per_m2": 2.76, "asymmetry": 0.03, "isotope": "2H", "quadrupole_coupling_size_MHz": 0.191, "highest_NQR_line_MHz": 0.145}, "Br1": {"Vzz_1e21_V_per_m2": 103, "asymmetry": 0.02, "Vzz_axis": "towards a neighbouring Br", "isotope": "79Br", "quadrupole_coupling_size_MHz": 770, "highest_NQR_line_MHz": 385}, "Br2": {"Vzz_1e21_V_per_m2": 99.2, "asymmetry": 0.02, "Vzz_axis": "towards a neighbouring Br", "isotope": "79Br", "quadrupole_coupling_size_MHz": 740, "highest_NQR_line_MHz": 370}, "Br3": {"Vzz_1e21_V_per_m2": 99.1, "asymmetry": 0.01, "Vzz_axis": "towards a neighbouring Br", "isotope": "79Br", "quadrupole_coupling_size_MHz": 740, "highest_NQR_line_MHz": 370}, "Br4": {"Vzz_1e21_V_per_m2": 94.3, "asymmetry": 0.02, "Vzz_axis": "towards a neighbouring Br", "isotope": "79Br", "quadrupole_coupling_size_MHz": 704, "highest_NQR_line_MHz": 352}}}, "structure": {"cell": {"a": 5.247, "b": 11.565, "c": 13.69, "alpha": 78.48, "beta": 80.6, "gamma": 84.17}, "sites": [["C", "2i", 0.0153, 0.2631, 0.1879], ["C", "2i", 0.0248, 0.7533, 0.1339], ["C", "2i", 0.0454, 0.032, 0.2955], ["C", "2i", 0.0387, 0.6543, 0.3055], ["C", "2i", 0.1069, 0.9389, 0.7818], ["C", "2i", 0.126, 0.7403, 0.2235], ["C", "2i", 0.1209, 0.8231, 0.8354], ["C", "2i", 0.1501, 0.4206, 0.7008], ["C", "2i", 0.1628, 0.3209, 0.8735], ["C", "2i", 0.1679, 0.2353, 0.2645], ["C", "2i", 0.182, 0.118, 0.3183], ["C", "2i", 0.246, 0.5133, 0.6132], ["C", "2i", 0.2481, 0.4071, 0.7915], ["C", "2i", 0.3118, 0.3269, 0.2912], ["H", "2i", 0.0008, 0.3531, 0.146], ["H", "2i", 0.0574, 0.9425, 0.3382], ["H", "2i", 0.0876, 0.8218, 0.0707], ["H", "2i", 0.1201, 0.6442, 0.375], ["H", "2i", 0.1645, 0.5081, 0.546], ["H", "2i", 0.1962, 0.6022, 0.6298], ["H", "2i", 0.2172, 1.0051, 0.7985], ["H", "2i", 0.2428, 0.7991, 0.8942], ["H", "2i", 0.2461, 0.3095, 0.9426], ["H", "2i", 0.2735, 0.7967, 0.2295], ["H", "2i", 0.2557, 0.4152, 0.2521], ["H", "2i", 0.3057, 0.094, 0.3765], ["H", "2i", 0.276, 0.3251, 0.3725], ["H", "2i", 0.3951, 0.4635, 0.7978], ["H", "2i", 0.4569, 0.5036, 0.5953], ["H", "2i", 0.5207, 0.3096, 0.2712], ["Br", "2i", 0.2483, 0.8547, 0.5333], ["Br", "2i", 0.324, 0.5607, 0.0324], ["Br", "2i", 0.3295, 0.0317, 0.0585], ["Br", "2i", 0.4192, 0.2146, 0.5851]], "relaxed_in": "r²SCAN+rVV10", "starting_structure": "a measured one from the Crystallography Open Database"}, "ground_state": {"method": "r²SCAN+rVV10", "program": "dft", "energy_above_hull_meV_per_atom": 122, "magnetic_order": "none"}, "notes_on_the_results": {"notes": ["By Löwdin's projections, Br1's p orbital along the axis of Vzz holds 1.08 electrons, and the two across it 1.97 each on average; Br2's p orbital along the axis of Vzz holds 1.11 electrons, and the two across it 1.97 each on average; Br3's p orbital along the axis of Vzz holds 1.10 electrons, and the two across it 1.97 each on average. These counts move charge from anions to cations, so they compare only between sites with like neighbours, and to about 0.03 electron. In our tests such counts followed large changes of a gradient, but not always those of about 10%.", "The remaining notes are on the crystal's structure and ground state.", "Its volume ends 6% smaller than in the measured structure from which it began. The calculation leaves out thermal and zero-point expansion.", "In our tests on crystals of molecules, so narrow a gap in r²SCAN+rVV10 was typically 25 to 40% narrower than HSE06's, which may itself be too narrow."]}, "run_times": {"this_property": ["r²SCAN+rVV10 single point with electric field gradients (68 atoms, 56 k-points): 29 s on 16 vCPUs (AMD EPYC).", "r²SCAN+rVV10 single point (68 atoms, 56 k-points): 51 s on 16 vCPUs (AMD EPYC).", "Together these used 21 vCPU-minutes."]}}